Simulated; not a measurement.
{"material": "YSe on GaN(10-10)", "family": "contacts to nitride semiconductors", "design": {"semiconductor": "GaN", "face": "(10-10)", "contact": "YSe"}, "name": "YSe on GaN(10-10)", "semiconductor": "GaN", "semiconductor_face": "(10-10)", "contact": "YSe", "contact_structure": "relaxed from COD 1538958", "contact_space_group": "Fm-3m", "spin": "none, so any magnetic order is left out", "terminating_element": null, "segregated_element": null, "method": "Periodic cells of alternating semiconductor and contact, each with two interfaces and its own orientation of the contact, which takes the strain. The learned potential PET-MAD chose each cell's endings and arrangement. Our DFT code then relaxed all but the semiconductor's middle in r²SCAN (PAW, 480 eV). A barrier joins r²SCAN's Fermi level to the bulk's HSE06 band edges through the electrostatic potential in that middle, with spin–orbit coupling in the valence edge. It and the interface energy are means of the cell's two interfaces. The interface energy is against the bulk semiconductor and the strained contact, whose strain energy is the learned potential's, at the chemical potentials given, which are in the middle of any range that is left free, and against the pure element for any added atoms. That with no reservoir has each cell at the potentials that favour it least, of those that the two crystals allow. A relaxation has settled once its forces are under 0.12 eV/Å and the next step promises under 0.03 eV, or once they are under 0.35 eV/Å and two steps have gained under 0.03 eV.", "check_against_measurements": {"summary": "This method failed its comparison with measurements on such contacts. Against published electron barriers of 13 contacts on GaN and AlN, it was 1.16 eV off (root mean square), though studies of n-type and p-type layers differ by more than that among themselves. Within one study, the difference between two contacts was 1.00 eV off, which is worse than the 0.42 eV of predicting none. AlGaN₂, BN, most compounds and interface energies are unchecked. That comparison came before the search was made to favour stoichiometric faces, and a rerun of most of its cases was still worse than predicting none. The calculated gaps of GaN and AlN are 3.15 and 5.61 eV, against a measured 3.43 (Liu et al., MRS Proceedings) and 6.02 (Physical Review B 82, 075208, 2010). So these values are this method's, and aren't known to be a real contact's.", "properties": {}}, "notes": ["every interface is clean and at 0 K; the search lets the outer 3 to 4 Å of each crystal mix, which for a reactive metal can take up most or all of the contact, as that may be only 11 Å thick", "the search is short and can miss the lowest arrangement, and the barriers have no image lowering or band bending", "the k-mesh is shifted to leave out the zone's centre, so states at a band's very edge aren't sampled; a negative barrier means that the Fermi level lies in the band, and its size is rough", "VASP supplied the band edges' small steps from the k-mesh to the true extrema, and the spin–orbit shift", "in choosing the cells, any more or less N than a stoichiometric face has was priced at whichever end of the semiconductor's range of chemical potentials favours it least"], "caution": "Some of these results are doubtful; see the notes after them.", "electron_barrier_eV": 0.99, "hole_barrier_eV": 2.16, "hse06_band_gap_eV": 3.15, "interface_energy_J_per_m2": -0.01, "interface_energy_with_no_reservoir_J_per_m2": 0.47, "values_are": "means over the cells", "cells_without_a_result": 0, "barrier_standard_error_eV": 0.27, "barrier_standard_error_is": "from the 0.27 eV by which such a contact's cells usually scatter", "chemical_potentials_against_the_elements_eV": {"Ga": -0.65, "N": -0.65, "Y": -2.03, "Se": -2.03}, "cells": [{"contact_face": "(100)", "contact_strains_percent": [6.4, -6.1], "area_angstrom2": 66.2, "formula": "Ga61N64Se20Y19", "electron_barrier_eV": 0.99, "hole_barrier_eV": 2.16, "interface_energy_J_per_m2": -0.01, "rough_electron_barriers_at_the_semiconductors_upper_and_lower_faces_from_the_field_in_its_middle_eV": [1.15, 0.83], "k_mesh": [4, 4, 1], "largest_force_eV_per_angstrom": 0.116, "relaxation_settled": true, "thickest_mixed_layer_angstrom": 0.0, "contact_atoms": 39, "contact_atoms_over_3.6_angstrom_from_the_semiconductors": 23, "structure_from_the_learned_potential": {"lattice_angstrom": [[3.188, 5.194, 0.0], [-9.565, 5.194, 0.0], [3.762, -1.702, 36.801]], "species": ["Se", "Y", "Y", "Y", "Se", "Se", "Se", "Se", "Se", "Se", "Se", "Y", "Y", "Y", "Y", "N", "N", "N", "N", "Ga", "Ga", "Ga", "Ga", "N", "Ga", "N", "N", "N", "Ga", "Ga", "N", "N", "Ga", "Ga", "N", "Ga", "Ga", "N", "N", "N", "N", "N", "Ga", "Ga", "Ga", "Ga", "Ga", "N", "Ga", "N", "Ga", "N", "Ga", "N", "Ga", "N", "Ga", "N", "Ga", "N", "Ga", "N", "Ga", "N", "Ga", "N", "Ga", "N", "Ga", "N", "Ga", "N", "Ga", "N", "Ga", "N", "Ga", "N", "Ga", "N", "Ga", "N", "Ga", "N", "Ga", "N", "Ga", "N", "Ga", "N", "Ga", "N", "Ga", "N", "Ga", "N", "Ga", "N", "Ga", "N", "Ga", "N", "Ga", "N", "Ga", "N", "Ga", "N", "Ga", "N", "Ga", "Ga", "Ga", "N", "N", "Ga", "N", "N", "N", "Ga", "N", "Ga", "Ga", "N", "N", "Ga", "Ga", "Ga", "N", "N", "N", "Ga", "Ga", "N", "Ga", "Ga", "N", "N", "N", "N", "Y", "Y", "Y", "Y", "Se", "Se", "Se", "Se", "Y", "Y", "Y", "Se", "Y", "Se", "Se", "Se", "Y", "Y", "Y", "Y", "Se", "Se", "Se", "Se"], "cartesian_positions_angstrom": [[-8.454, 5.232, -15.554], [-6.77, 7.974, -15.542], [-5.948, 4.012, -15.58], [-1.905, 5.3, -15.533], [0.254, 3.714, -15.329], [-3.468, 2.647, -15.355], [-4.334, 6.628, -15.427], [-7.017, 7.296, -12.889], [-5.808, 4.186, -12.791], [-1.96, 5.448, -12.534], [-1.289, 0.754, -12.403], [-4.346, 7.18, -12.292], [0.258, 3.405, -12.164], [-3.426, 2.776, -12.008], [-7.983, 5.308, -10.752], [-4.741, 8.256, -10.358], [-1.621, 3.211, -10.214], [1.465, 3.218, -10.174], [-4.662, 3.126, -10.076], [1.601, 5.163, -10.006], [-1.607, 5.093, -9.92], [-4.767, 4.996, -9.8], [-6.367, 7.804, -9.336], [-6.361, 5.818, -9.284], [-3.199, 7.787, -9.239], [-0.012, 0.616, -9.201], [-0.01, 5.816, -9.189], [-3.181, 5.825, -9.184], [-0.046, 2.552, -9.144], [-3.122, 2.55, -9.051], [-6.38, 8.397, -7.462], [-3.19, 8.426, -7.418], [-6.41, 5.195, -7.365], [-6.365, 10.354, -7.365], [-0.02, 3.22, -7.348], [0.008, 5.159, -7.277], [-3.181, 5.19, -7.25], [-3.163, 3.241, -7.295], [-7.978, 5.823, -6.457], [-4.805, 5.829, -6.456], [1.608, 5.811, -6.438], [-1.584, 5.847, -6.426], [-4.799, 7.792, -6.467], [-7.954, 7.778, -6.456], [-1.613, 7.802, -6.421], [-1.575, 2.566, -6.377], [-1.592, 5.195, -4.563], [-1.592, 3.244, -4.588], [1.6, 5.179, -4.576], [1.598, 3.227, -4.627], [-4.79, 5.2, -4.581], [-4.787, 3.245, -4.609], [-7.971, 5.191, -4.59], [-4.784, 8.426, -4.635], [-3.188, 2.599, -3.682], [0.0, 5.836, -3.682], [0.0, 2.599, -3.682], [0.0, 0.642, -3.682], [-3.188, 7.792, -3.682], [-3.188, 5.836, -3.682], [-6.377, 7.792, -3.682], [-6.377, 5.836, -3.682], [0.0, 5.196, -1.841], [0.0, 3.239, -1.841], [0.0, 0.002, -1.841], [-6.377, 8.433, -1.841], [-3.188, 5.196, -1.841], [-3.188, 3.239, -1.841], [-6.377, 5.196, -1.841], [-3.188, 8.433, -1.841], [-1.594, 2.599, -0.92], [1.594, 5.836, -0.92], [1.594, 2.599, -0.92], [-7.971, 5.836, -0.92], [-4.783, 2.599, -0.92], [-1.594, 5.836, -0.92], [-4.783, 7.792, -0.92], [-4.783, 5.836, -0.92], [1.594, 5.196, 0.92], [1.594, 3.239, 0.92], [-7.971, 5.196, 0.92], [-4.783, 8.433, 0.92], [-1.594, 5.196, 0.92], [-1.594, 3.239, 0.92], [-4.783, 5.196, 0.92], [-4.783, 3.239, 0.92], [0.0, 2.599, 1.841], [0.0, 0.642, 1.841], [-6.377, 7.792, 1.841], [-6.377, 5.836, 1.841], [-3.188, 2.599, 1.841], [0.0, 5.836, 1.841], [-3.188, 7.792, 1.841], [-3.188, 5.836, 1.841], [0.0, 0.002, 3.682], [-6.377, 8.433, 3.682], [-6.377, 5.196, 3.682], [-3.188, 8.433, 3.682], [0.0, 5.196, 3.682], [0.0, 3.239, 3.682], [-3.188, 5.196, 3.682], [-3.188, 3.239, 3.682], [1.6, 2.592, 4.578], [-7.969, 5.834, 4.594], [-4.774, 7.783, 4.604], [-4.783, 5.826, 4.626], [-1.6, 2.605, 4.578], [1.592, 5.844, 4.579], [-4.791, 2.612, 4.615], [-1.594, 5.846, 4.601], [1.588, 5.194, 6.388], [-7.951, 5.174, 6.41], [-1.604, 5.222, 6.433], [-1.605, 3.258, 6.416], [1.612, 3.236, 6.428], [-4.774, 5.2, 6.482], [-4.772, 8.417, 6.457], [-4.811, 3.244, 6.477], [-0.004, 0.651, 7.281], [-0.005, 2.605, 7.255], [0.021, 5.858, 7.328], [-3.208, 2.633, 7.346], [-6.352, 7.753, 7.34], [-6.399, 5.806, 7.395], [-3.168, 5.848, 7.399], [-3.201, 7.799, 7.469], [-6.393, 10.329, 9.047], [0.029, 5.262, 9.146], [-3.101, 3.285, 9.176], [-0.013, 3.292, 9.169], [-6.405, 8.412, 9.195], [-6.448, 5.134, 9.244], [-3.075, 5.273, 9.26], [-3.315, 8.372, 9.332], [-1.589, 2.477, 9.841], [-8.004, 7.741, 9.843], [-8.105, 5.874, 10.089], [1.684, 5.797, 10.128], [-4.782, 5.478, 10.166], [-1.448, 5.806, 10.223], [-4.747, 3.18, 10.703], [-4.887, 7.59, 10.723], [0.122, 0.634, 11.956], [-0.668, 5.177, 12.115], [1.694, 3.321, 12.539], [-2.177, 2.496, 12.62], [-7.123, 4.492, 12.757], [-2.967, 6.457, 12.87], [-7.004, 4.778, 15.409], [1.732, 3.441, 15.47], [-3.025, 6.128, 15.497], [0.145, 0.879, 15.518], [-2.155, 2.336, 15.499], [-0.568, 4.901, 15.475], [-5.451, 7.37, 15.697], [-4.572, 3.561, 15.59], [-5.453, 7.369, 18.608], [-4.619, 3.514, 18.461], [-0.61, 4.836, 18.422], [0.23, 0.983, 18.522], [-3.026, 6.128, 18.417], [-2.193, 2.247, 18.366], [1.792, 3.565, 18.41], [-7.026, 4.778, 18.378]]}, "structure_relaxed_in_r2scan": {"lattice_angstrom": [[3.188, 5.194, 0.0], [-9.565, 5.194, 0.0], [3.87, -1.69, 36.835]], "species": ["Se", "Y", "Y", "Y", "Se", "Se", "Se", "Se", "Se", "Se", "Se", "Y", "Y", "Y", "Y", "N", "N", "N", "N", "Ga", "Ga", "Ga", "Ga", "N", "Ga", "N", "N", "N", "Ga", "Ga", "N", "N", "Ga", "Ga", "N", "Ga", "Ga", "N", "N", "N", "N", "N", "Ga", "Ga", "Ga", "Ga", "Ga", "N", "Ga", "N", "Ga", "N", "Ga", "N", "Ga", "N", "Ga", "N", "Ga", "N", "Ga", "N", "Ga", "N", "Ga", "N", "Ga", "N", "Ga", "N", "Ga", "N", "Ga", "N", "Ga", "N", "Ga", "N", "Ga", "N", "Ga", "N", "Ga", "N", "Ga", "N", "Ga", "N", "Ga", "N", "Ga", "N", "Ga", "N", "Ga", "N", "Ga", "N", "Ga", "N", "Ga", "N", "Ga", "N", "Ga", "N", "Ga", "N", "Ga", "N", "Ga", "Ga", "Ga", "N", "N", "Ga", "N", "N", "N", "Ga", "N", "Ga", "Ga", "N", "N", "Ga", "Ga", "Ga", "N", "N", "N", "Ga", "Ga", "N", "Ga", "Ga", "N", "N", "N", "N", "Y", "Y", "Y", "Y", "Se", "Se", "Se", "Se", "Y", "Y", "Y", "Se", "Y", "Se", "Se", "Se", "Y", "Y", "Y", "Y", "Se", "Se", "Se", "Se"], "cartesian_positions_angstrom": [[-8.549, 5.247, -15.734], [-6.904, 7.958, -15.604], [-6.033, 4.028, -15.69], [-2.002, 5.284, -15.618], [0.193, 3.786, -15.478], [-3.587, 2.648, -15.615], [-4.446, 6.611, -15.585], [-7.129, 7.327, -12.959], [-6.078, 4.069, -12.994], [-1.916, 5.5, -12.664], [-1.4, 0.856, -12.366], [-4.47, 7.04, -12.314], [0.185, 3.444, -12.133], [-3.64, 3.046, -12.004], [-7.94, 5.282, -10.737], [-4.764, 8.266, -10.348], [-1.612, 3.297, -10.17], [1.461, 3.27, -10.168], [-4.705, 3.144, -10.065], [1.604, 5.21, -10.022], [-1.628, 5.173, -9.874], [-4.727, 5.164, -10.166], [-6.371, 7.784, -9.341], [-6.373, 5.814, -9.246], [-3.198, 7.806, -9.249], [-0.007, 0.654, -9.197], [0.008, 5.857, -9.155], [-3.181, 5.849, -9.092], [-0.05, 2.594, -9.154], [-3.154, 2.613, -9.089], [-6.38, 8.426, -7.446], [-3.197, 8.446, -7.39], [-6.388, 5.21, -7.413], [-6.351, 10.381, -7.384], [-0.016, 3.247, -7.33], [0.009, 5.194, -7.292], [-3.201, 5.212, -7.279], [-3.172, 3.253, -7.287], [-7.969, 5.843, -6.448], [-4.809, 5.849, -6.432], [1.616, 5.831, -6.431], [-1.584, 5.854, -6.407], [-4.795, 7.805, -6.476], [-7.951, 7.792, -6.467], [-1.619, 7.81, -6.434], [-1.583, 2.59, -6.393], [-1.594, 5.199, -4.58], [-1.592, 3.244, -4.573], [1.601, 5.187, -4.593], [1.598, 3.232, -4.613], [-4.792, 5.204, -4.599], [-4.787, 3.247, -4.592], [-7.968, 5.197, -4.611], [-4.787, 8.433, -4.616], [-3.188, 2.599, -3.682], [0.0, 5.836, -3.682], [0.0, 2.599, -3.682], [0.0, 0.642, -3.682], [-3.188, 7.792, -3.682], [-3.188, 5.836, -3.682], [-6.377, 7.792, -3.682], [-6.377, 5.836, -3.682], [0.0, 5.196, -1.841], [0.0, 3.239, -1.841], [0.0, 0.002, -1.841], [-6.377, 8.433, -1.841], [-3.188, 5.196, -1.841], [-3.188, 3.239, -1.841], [-6.377, 5.196, -1.841], [-3.188, 8.433, -1.841], [-1.594, 2.599, -0.92], [1.594, 5.836, -0.92], [1.594, 2.599, -0.92], [-7.971, 5.836, -0.92], [-4.783, 2.599, -0.92], [-1.594, 5.836, -0.92], [-4.783, 7.792, -0.92], [-4.783, 5.836, -0.92], [1.594, 5.196, 0.92], [1.594, 3.239, 0.92], [-7.971, 5.196, 0.92], [-4.783, 8.433, 0.92], [-1.594, 5.196, 0.92], [-1.594, 3.239, 0.92], [-4.783, 5.196, 0.92], [-4.783, 3.239, 0.92], [0.0, 2.599, 1.841], [0.0, 0.642, 1.841], [-6.377, 7.792, 1.841], [-6.377, 5.836, 1.841], [-3.188, 2.599, 1.841], [0.0, 5.836, 1.841], [-3.188, 7.792, 1.841], [-3.188, 5.836, 1.841], [0.0, 0.002, 3.682], [-6.377, 8.433, 3.682], [-6.377, 5.196, 3.682], [-3.188, 8.433, 3.682], [0.0, 5.196, 3.682], [0.0, 3.239, 3.682], [-3.188, 5.196, 3.682], [-3.188, 3.239, 3.682], [1.598, 2.594, 4.588], [-7.969, 5.836, 4.582], [-4.776, 7.784, 4.612], [-4.782, 5.829, 4.615], [-1.599, 2.605, 4.588], [1.593, 5.844, 4.571], [-4.791, 2.611, 4.622], [-1.593, 5.847, 4.591], [1.587, 5.196, 6.393], [-7.954, 5.178, 6.412], [-1.602, 5.221, 6.436], [-1.601, 3.259, 6.415], [1.606, 3.24, 6.426], [-4.774, 5.203, 6.484], [-4.777, 8.423, 6.451], [-4.81, 3.249, 6.469], [-0.003, 0.652, 7.269], [-0.005, 2.604, 7.278], [0.018, 5.86, 7.319], [-3.208, 2.631, 7.351], [-6.357, 7.758, 7.353], [-6.399, 5.812, 7.373], [-3.167, 5.853, 7.379], [-3.203, 7.802, 7.47], [-6.393, 10.335, 9.055], [0.033, 5.255, 9.151], [-3.107, 3.286, 9.158], [-0.016, 3.284, 9.156], [-6.406, 8.414, 9.18], [-6.452, 5.138, 9.237], [-3.074, 5.271, 9.255], [-3.319, 8.377, 9.313], [-1.6, 2.487, 9.866], [-8.003, 7.764, 9.891], [-8.101, 5.882, 10.071], [1.685, 5.801, 10.11], [-4.783, 5.492, 10.135], [-1.448, 5.799, 10.208], [-4.758, 3.173, 10.697], [-4.896, 7.582, 10.724], [0.141, 0.664, 11.964], [-0.659, 5.19, 12.114], [1.721, 3.332, 12.477], [-2.159, 2.561, 12.554], [-7.099, 4.508, 12.698], [-2.966, 6.473, 12.82], [-6.986, 4.818, 15.341], [1.691, 3.441, 15.524], [-3.012, 6.17, 15.466], [0.142, 0.872, 15.305], [-2.064, 2.451, 15.46], [-0.524, 5.002, 15.282], [-5.449, 7.401, 15.55], [-4.545, 3.598, 15.484], [-5.447, 7.394, 18.457], [-4.598, 3.586, 18.337], [-0.631, 4.766, 18.231], [0.244, 1.086, 18.298], [-2.997, 6.166, 18.353], [-2.23, 2.221, 18.287], [1.829, 3.634, 18.37], [-7.028, 4.817, 18.281]]}}], "notes_on_the_results": {"notes": ["a negative interface energy may mean that the two crystals gain by reacting, or may come from where a free chemical potential was put in its range. The barrier is that of the arrangements found, and another search could give a different one", "the search could add or remove atoms at the chemical potentials given, as if from a reservoir, and the interface energy includes what that gained; had the two crystals been their only source, with pure elements left over, the same cells would give 0.47 J/m², or less if those elements reacted in turn"]}, "run_times": ["structure search with the learned potential PET-MAD (164 atoms): 555 s on 16 vCPUs (AMD EPYC).", "r²SCAN relaxation in our DFT code (164 atoms): 666 s on 16 vCPUs (Intel Xeon).", "r²SCAN single point in our DFT code (164 atoms): 989 s on 16 vCPUs (AMD EPYC)."]}